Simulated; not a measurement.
{"series": "The hop of an interstitial Mo in crystals with a gap, at the charge +1", "what_changes": "the host", "about": "These values are gathered from the members' own records, and the series may have further members that aren't given here. A pair of members is compared in the methods that have both. The methods disagree on it if two put it in opposite orders, each by more than any stated margin, and it's otherwise too close to tell if one is within that margin. Signs are counted likewise. A percentage is null where the mean size is within the margin. Agreement between methods doesn't show that they're right.", "quantities": [{"quantity": "the migration volume, in Å³", "methods_and_checks": ["Plane-wave PAW DFT, from supercells' stresses, with each method on its own lattice. This kind missed its check against measurements. The main methods missed five measured migration volumes, all small, by 93% of their mean size on average. Only one was in a host with a gap, germanium, where r²SCAN has the right sign but over twice the size. No saddle's anisotropy was checked. A migration volume can depend on the supercell's size, mostly in oxides and Ge. In r²SCAN a larger supercell changed 13 of 77 migration volumes by over 10% and 0.5 Å³, with a median of 19% among those. Ten of them were among the 32 in oxides, and two among the five in Ge."], "members": [{"member": "3C-SiC", "note": "The atom that moves most is Si.", "r²SCAN": 0.2, "HSE06": 0.3, "PBEsol": 0.0}, {"member": "4H-SiC", "note": "The atom that moves most is Si.", "r²SCAN": 4.7, "HSE06": 4.9, "PBEsol": 4.5}, {"member": "zinc-blende CdTe", "r²SCAN": -1.7, "HSE06": -2.5, "PBEsol": -0.7}], "agreement": {"margin": 0.7, "all methods": {"on_each_member's_sign": {"agree": 1, "disagree": 0, "too_close_to_tell": 2}, "on_each_pair's_order": {"agree": 2, "disagree": 0, "too_close_to_tell": 1}}, "HSE06 against r²SCAN": {"on_each_member's_sign": {"agree": 2, "disagree": 0, "too_close_to_tell": 1}, "on_each_pair's_order": {"agree": 3, "disagree": 0}, "mean_difference": -0.167, "mean_absolute_difference_as_percent_of_the_mean_size": 16.7, "mean_absolute_difference_in_changes_between_members_as_percent_of_their_mean_size": 15.6}, "PBEsol against r²SCAN": {"on_each_member's_sign": {"agree": 1, "disagree": 0, "too_close_to_tell": 2}, "on_each_pair's_order": {"agree": 2, "disagree": 0, "too_close_to_tell": 1}, "mean_difference": 0.2, "mean_absolute_difference_as_percent_of_the_mean_size": 21.2, "mean_absolute_difference_in_changes_between_members_as_percent_of_their_mean_size": 18.8}}}]}